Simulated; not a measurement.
{"formula": "HgSO4", "space_group": "Pmn2_1", "property": "relaxed structure and ground state", "method": {"name": "rev-vdW-DF2", "program": "VASP 6.6.1", "in_general": "The crystal is relaxed with density functional theory in VASP, a plane-wave PAW code, using rev-vdW-DF2, a nonlocal van der Waals functional, with spin. DFT starts from a learned potential's guess (PET-MAD or PET-OMat) where that lies near the starting structure, and from the starting structure too where the guess goes far. A few collinear magnetic orders are tried wherever a moment survives, and the relaxation keeps the starting symmetry unless such an order lowers it. All this is at 0 K, for perfectly ordered crystals, without zero-point energy, spin–orbit coupling or a Hubbard U. VASP gives the energies, forces and stresses, and our own optimiser moves the atoms and the cell, with the stress corrected for the finite cutoff."}, "values": {"volume_Å3_per_atom": 13.03, "density_g_per_cm3": 6.3, "formation_energy_eV_per_atom": -1.066, "band_gap_eV": 1.39, "least_direct_gap_eV": 1.76, "magnetic_order": "none"}, "structure": {"cell": {"a": 6.628, "b": 4.828, "c": 4.887}, "sites": [["Hg", "2a", 0, 0.1821, 0], ["S", "2a", 0, 0.6774, 0.4888], ["O", "2a", 0, 0.3726, 0.4364], ["O", "2a", 0, 0.7163, 0.7907], ["O", "4b", 0.1783, 0.8149, 0.3535]], "relaxed_in": "rev-vdW-DF2", "starting_structure": "a measured one from the Crystallography Open Database", "before_relaxation": {"space_group": "Pmn2_1", "cell": {"a": 6.572, "b": 4.778, "c": 4.812}, "sites": [["Hg", "2a", 0, 0.1724, 0], ["S", "2a", 0, 0.6745, 0.4944], ["O", "2a", 0, 0.3709, 0.432], ["O", "2a", 0, 0.7124, 0.7893], ["O", "4b", 0.1791, 0.8104, 0.3561]]}}, "measured": ["Measured at an unlisted temperature: a = 6.572 Å, b = 4.778 Å and c = 4.812 Å (Zeitschrift für Kristallographie 153, 121, 1980; COD 8103528). The relaxed volume is 3.5% larger. In the measured cell, the relaxed fractional coordinates put every atom within 0.05 Å of its measured place."], "notes_on_the_results": {"notes": ["Relaxed HgSO₄: space group Pmn2_1, 12 atoms in the primitive cell, 13.03 Å³ per atom, 6.30 g/cm³", "Neighbours: Hg has 7 O at 2.25 to 2.77 Å [1 more O at 2.90 Å]. S has 4 O (2 at 1.49 and 2 at 1.51 Å). O1 has 1 S at 1.49 Å and 1 Hg at 2.32 Å (S–O–Hg 123°). O2 has 1 S at 1.49 Å and 2 Hg at 2.47 and 2.77 Å. O3 has 1 S at 1.51 Å and 2 Hg at 2.25 and 2.74 Å.", "Formation energy: −1.066 eV per atom, from β-Hg (space group I4/mmm; rev-vdW-DF2 puts this form 18 meV per atom lower than α-Hg), orthorhombic S₈ (space group Fddd) and O₂ molecules.", "Magnetism: no moments survive from a start with parallel spins.", "Band gap (rev-vdW-DF2): 1.39 eV, indirect, from the zone-boundary point k = (0.5, 0, 0.5) to Γ. The least direct gap is 1.76 eV, at Γ. Here k is in the reciprocal axes of the conventional cell."]}, "run_times": {"this_calculation": ["VASP, rev-vdW-DF2 single point (12 atoms, 36 k-points, spin-polarised, light settings): 39 s on 16 vCPUs (AMD EPYC).", "The learned potential PET-OMat, finite-difference Hessian to precondition DFT's relaxation, 3 runs (12 atoms): 8 to 10 s each on 4 vCPUs (AMD EPYC), summing to 28 s.", "VASP, rev-vdW-DF2 relaxation, 3 runs (12 atoms, 3 steps): from 90 s (36 k-points) to 2.7 min (144 k-points) on 16 vCPUs (AMD EPYC), summing to 5.9 min.", "VASP, rev-vdW-DF2 single point with band energies (12 atoms, 72 k-points, bands at 141 k-points): 1.8 min on 16 vCPUs (Intel Xeon).", "Together these used 2.2 vCPU-hours."]}}